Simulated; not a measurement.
{"material": "amorphous SiO₂/largely crystalline HfO₂ with an oxide layer of 75% Y and 25% P", "family": "dipole layers between amorphous silica and largely crystalline hafnia", "design": {"dopant": "P", "codopant": "Y", "share": 75}, "added_cations_1e14_per_cm2": {"P": 1.81, "Y": 5.44}, "method": "Learned potentials made this structure. NEP89 quenched the two films, and PET-MAD relaxed them, and then, with every mass set to 25 u, melted the middle of the stack at 5000 K, held it at 3200 K for 4.5 ps, cooled it to 1400 K in 9 ps and then to 100 K, and relaxed it. r²SCAN at 500 eV (PAW, Γ point, dipole correction) then relaxed it for up to 12 steps, towards 0.12 eV/Å. Atoms tagged 0 stayed where the potentials put them, and those tagged 2 moved as one body. The undoped stacks' and crystalline oxides' values were calculated beforehand in the DFT code, with the same PAW files. A threshold shift is the vacuum step of a blank, which is the same stack with a layer of HfO₂, less this stack's. In trials with P alone, no chain of bonds joined the silica to the hafnia in 3 of 16 cells. The shift of such a cell is that of two separate faces with the oxide between them, and not of a bonded gate stack.", "check_against_measurements": "This method missed its check: for six elements, differences between mean shifts were 0.32 V off, where 0.25 was allowed and predicting no change gives 0.44. That supports a large change's direction, and not its size. The other quantities are unchecked. No measured shift was compared for P. Measured with Y alone, in other stacks: −0.14 V for 0.1 nm of its oxide, and −0.22 V for 0.7 nm (Zheng et al., IEEE Transactions on Electron Devices, 2022).", "limits": "There is no silicon channel, gate metal or fixed charge, and the layer was put at the interface by hand. The potentials have no explicit long-range electrostatics. PET-MAD's energies favour large dipoles more than r²SCAN's do, so it probably exaggerates differences between layers. The slab's free faces can set its gap. The melt's height is fixed by an assumed volume for each oxide, which the added thickness mostly repeats.", "note": "This is one small glass. Its step scatters from glass to glass by 0.6 to 1.2 V, depending on the layer, so only the mean of many is a prediction. A state's shares are as the DFT code divides it among the atoms, and another division would give other shares.", "zero_of_the_shifts": "The blank only adds HfO₂ to HfO₂, which should shift nothing, yet its vacuum step lies 0.26 ± 0.05 V from that of the stack with no layer, for an unknown cause. So the zero of these shifts is unsure by about that much, and those from the blank were mostly more negative than the measured ones.", "threshold_shift_of_all_cells_V": {"mean": -0.339, "standard_error": 0.076, "cells": 128, "mean_from_the_stack_with_no_layer": -0.074}, "r2SCAN": {"vacuum_step_hafnia_less_silica_eV": 0.87, "slab_gap_eV": 3.203, "highest_filled_state_shares": {"Si": 0.0, "O": 0.96, "Hf": 0.03, "Y": 0.01, "P": 0.0}, "lowest_empty_state_shares": {"Si": 0.19, "O": 0.69, "Hf": 0.1, "Y": 0.01, "P": 0.0}, "threshold_shift_V": -3.012, "largest_force_left_eV_per_angstrom": 0.066, "dopants": {"P": {"effective_coordination_number": 3.96, "oxygen_bond_angstrom": 1.541, "share_of_its_oxygens_on_Si": 0.0, "share_of_its_oxygens_on_Hf": 0.5}, "Y": {"effective_coordination_number": 4.88, "oxygen_bond_angstrom": 2.24, "share_of_its_oxygens_on_Si": 0.26, "share_of_its_oxygens_on_Hf": 0.65}}, "Si_O_Si_bridges": 43, "oxygens_on_one_Si": 10, "O_O_bonds": 0}, "structure_from_the_learned_potentials": {"cell_angstrom": [10.5, 10.5, 30.0], "elements": "Si Si O O O Si O Si Si O O Si O O Si O O O O O O Si O O Si Si Si Si O O O Si O O O O Si O Si O O O O O Si O O O Si O O Si O Si O O Si O O O Si O Si O O O O O Si O Si O Hf O Hf O O O O O O O O O Hf Hf Hf Hf O O O O O O O Hf Hf Hf O O O O O Hf Hf O O O O Hf O Hf O O O Hf O Hf Hf O Hf O O Hf O O O O Hf Hf Hf O Hf O O O O O Hf O Hf O O O O O O Y Y Y O P O Y O Y O O O P Y O O O O O", "tags": "1101001110111000010010110100001001100010000000110111110001011111001110111111111111212121212221121122212222212222121221221212122121211121211112221111111111111111111111", "positions_angstrom": [[0.45, 7.112, 13.96], [5.664, 7.507, 9.678], [6.332, 1.3, 5.404], [1.834, 6.319, 13.54], [5.314, 8.679, 8.611], [4.929, 1.329, 6.258], [2.031, 3.106, 11.336], [8.798, 3.77, 10.639], [3.538, 0.049, 11.749], [9.841, 3.925, 7.131], [7.214, 1.948, 15.852], [8.776, 1.011, 12.208], [4.508, 5.914, 13.51], [1.359, 10.039, 5.651], [8.41, 9.022, 7.598], [3.289, 8.158, 5.831], [5.456, 6.79, 6.627], [7.939, 4.826, 11.617], [3.045, 9.826, 7.844], [9.927, 9.384, 7.169], [4.444, 6.559, 10.234], [8.284, 3.799, 7.593], [10.228, 4.498, 10.903], [8.798, 2.227, 11.085], [10.483, 0.13, 6.296], [0.944, 10.081, 13.104], [7.74, 1.018, 6.178], [6.879, 6.454, 7.322], [4.402, 2.863, 6.338], [0.426, 1.409, 7.166], [3.722, 1.524, 12.455], [3.821, 6.833, 6.61], [3.861, 0.31, 5.567], [4.661, 3.796, 11.654], [8.808, 7.504, 11.198], [8.003, 7.577, 6.993], [0.567, 2.962, 7.557], [3.082, 6.84, 8.088], [1.138, 3.957, 10.324], [7.867, 2.301, 7.165], [8.279, 9.181, 9.19], [9.19, 0.723, 5.425], [6.716, 6.516, 8.941], [3.444, 5.372, 5.984], [4.472, 10.071, 8.617], [1.948, 3.514, 6.983], [7.852, 1.57, 13.372], [4.136, 10.437, 10.205], [2.856, 9.693, 6.213], [7.069, 6.559, 12.966], [6.772, 3.775, 14.122], [3.371, 5.766, 9.251], [6.387, 8.281, 10.919], [8.519, 6.323, 12.277], [8.104, 3.951, 9.184], [0.556, 2.949, 9.175], [3.469, 4.04, 6.933], [1.954, 10.204, 11.812], [7.447, 10.14, 6.96], [2.964, 3.862, 13.678], [3.347, 3.084, 12.284], [4.244, 9.603, 12.848], [3.055, 5.444, 14.183], [1.596, 10.46, 14.543], [3.98, 4.497, 8.438], [5.157, 0.792, 7.791], [2.004, 5.285, 9.946], [8.115, 10.158, 11.57], [7.91, 2.671, 14.596], [7.414, 4.981, 6.897], [7.964, 8.814, 10.724], [10.235, 0.603, 12.729], [5.379, 3.928, 19.547], [4.402, 8.093, 15.323], [7.837, 1.05, 20.523], [9.356, 4.763, 17.384], [0.058, 8.335, 18.395], [7.701, 2.29, 18.806], [5.809, 2.605, 20.925], [9.374, 8.101, 20.977], [6.871, 9.408, 14.465], [0.44, 3.345, 18.979], [2.359, 9.593, 24.587], [4.172, 9.34, 19.597], [2.357, 2.909, 23.062], [4.07, 0.613, 20.59], [5.856, 8.158, 23.068], [7.981, 6.714, 20.493], [4.107, 6.754, 22.582], [7.849, 10.23, 18.936], [9.358, 9.589, 24.592], [7.606, 9.276, 22.775], [2.356, 1.533, 24.534], [5.986, 7.696, 20.768], [2.42, 2.778, 17.048], [4.109, 0.243, 24.159], [0.524, 9.17, 20.174], [8.017, 0.909, 17.277], [2.357, 6.783, 24.537], [0.607, 9.276, 22.772], [0.61, 6.755, 22.581], [2.456, 6.5, 18.678], [0.607, 4.026, 22.769], [5.857, 2.91, 23.062], [7.608, 0.242, 24.16], [2.355, 4.341, 24.588], [7.606, 6.756, 22.581], [2.159, 7.931, 20.902], [4.106, 1.505, 22.578], [7.608, 5.493, 24.161], [0.61, 1.504, 22.576], [9.357, 2.908, 23.062], [9.291, 2.726, 20.905], [5.858, 4.337, 24.591], [7.702, 7.554, 18.746], [4.107, 5.493, 24.163], [7.608, 1.504, 22.577], [3.369, 7.256, 16.967], [0.608, 5.492, 24.16], [9.358, 6.78, 24.535], [0.725, 1.672, 20.361], [4.108, 4.027, 22.774], [3.014, 5.619, 15.766], [9.357, 8.158, 23.066], [9.698, 0.223, 20.758], [4.11, 9.279, 22.771], [9.357, 1.528, 24.53], [2.159, 3.04, 20.966], [2.358, 8.159, 23.065], [6.201, 8.977, 19.067], [0.608, 0.243, 24.158], [7.118, 4.915, 19.687], [3.9, 7.247, 20.104], [4.054, 5.183, 20.211], [5.857, 9.587, 24.596], [8.748, 9.607, 16.201], [9.358, 4.339, 24.589], [6.073, 10.49, 20.625], [5.999, 4.773, 12.744], [0.413, 8.542, 13.173], [8.953, 3.94, 19.195], [5.858, 1.527, 24.529], [7.608, 4.027, 22.772], [5.854, 6.778, 24.537], [4.341, 1.268, 16.565], [4.797, 3.57, 17.601], [9.373, 3.267, 14.816], [9.278, 6.957, 17.224], [0.549, 9.895, 16.893], [0.278, 3.301, 16.512], [7.494, 7.458, 15.926], [3.818, 2.368, 17.473], [2.148, 0.191, 20.915], [1.478, 5.03, 20.174], [2.561, 9.081, 16.817], [3.685, 10.139, 15.264], [9.682, 5.567, 20.122], [0.868, 0.283, 18.843], [0.234, 7.293, 15.538], [7.353, 8.965, 15.838], [5.488, 8.008, 13.52], [9.733, 6.208, 13.288], [4.908, 7.395, 18.237], [9.877, 1.407, 16.941], [3.885, 1.862, 18.984], [6.424, 9.633, 16.917]]}, "structure_after_r2SCAN": {"cell_angstrom": [10.5, 10.5, 30.0], "elements": "Si Si O O O Si O Si Si O O Si O O Si O O O O O O Si O O Si Si Si Si O O O Si O O O O Si O Si O O O O O Si O O O Si O O Si O Si O O Si O O O Si O Si O O O O O Si O Si O Hf O Hf O O O O O O O O O Hf Hf Hf Hf O O O O O O O Hf Hf Hf O O O O O Hf Hf O O O O Hf O Hf O O O Hf O Hf Hf O Hf O O Hf O O O O Hf Hf Hf O Hf O O O O O Hf O Hf O O O O O O Y Y Y O P O Y O Y O O O P Y O O O O O", "tags": "1101001110111000010010110100001001100010000000110111110001011111001110111111111111212121212221121122212222212222121221221212122121211121211112221111111111111111111111", "positions_angstrom": [[0.424, 7.118, 13.897], [5.661, 7.508, 9.679], [6.332, 1.3, 5.404], [1.786, 6.289, 13.471], [5.314, 8.679, 8.611], [4.929, 1.329, 6.258], [2.009, 3.069, 11.297], [8.79, 3.749, 10.643], [3.527, 0.038, 11.72], [9.841, 3.925, 7.131], [7.131, 1.902, 15.777], [8.772, 0.99, 12.185], [4.453, 5.854, 13.468], [1.359, 10.039, 5.651], [8.41, 9.022, 7.598], [3.289, 8.158, 5.831], [5.456, 6.79, 6.627], [7.92, 4.792, 11.605], [3.045, 9.826, 7.844], [9.927, 9.384, 7.169], [4.439, 6.562, 10.226], [8.284, 3.799, 7.593], [10.214, 4.491, 10.9], [8.79, 2.201, 11.051], [10.483, 0.13, 6.296], [0.939, 10.058, 13.027], [7.74, 1.018, 6.178], [6.879, 6.454, 7.322], [4.402, 2.863, 6.338], [0.426, 1.409, 7.166], [3.716, 1.51, 12.411], [3.821, 6.833, 6.61], [3.861, 0.31, 5.567], [4.614, 3.79, 11.586], [8.774, 7.453, 11.156], [8.003, 7.577, 6.993], [0.567, 2.962, 7.557], [3.082, 6.84, 8.088], [1.124, 3.956, 10.327], [7.867, 2.301, 7.165], [8.279, 9.181, 9.19], [9.19, 0.723, 5.425], [6.716, 6.516, 8.941], [3.444, 5.372, 5.984], [4.472, 10.071, 8.617], [1.948, 3.514, 6.983], [7.809, 1.524, 13.32], [4.141, 10.453, 10.178], [2.856, 9.693, 6.213], [7.011, 6.524, 12.907], [6.71, 3.727, 14.052], [3.363, 5.764, 9.257], [6.377, 8.29, 10.906], [8.473, 6.294, 12.261], [8.104, 3.951, 9.184], [0.556, 2.949, 9.175], [3.469, 4.04, 6.933], [1.944, 10.192, 11.727], [7.447, 10.14, 6.96], [2.905, 3.824, 13.622], [3.323, 3.059, 12.243], [4.227, 9.578, 12.793], [2.994, 5.401, 14.131], [1.603, 10.412, 14.452], [3.98, 4.497, 8.438], [5.157, 0.792, 7.791], [1.993, 5.281, 9.936], [8.136, 10.13, 11.552], [7.85, 2.627, 14.544], [7.414, 4.981, 6.897], [7.962, 8.792, 10.722], [10.244, 0.608, 12.677], [5.292, 3.872, 19.412], [4.319, 8.016, 15.241], [7.754, 0.994, 20.397], [9.302, 4.702, 17.254], [-0.015, 8.248, 18.284], [7.65, 2.22, 18.658], [5.742, 2.565, 20.787], [9.278, 8.04, 20.837], [6.844, 9.345, 14.346], [0.352, 3.272, 18.828], [2.276, 9.54, 24.448], [4.085, 9.273, 19.488], [2.273, 2.856, 22.923], [3.983, 0.545, 20.477], [5.773, 8.104, 22.928], [7.889, 6.649, 20.368], [4.024, 6.701, 22.442], [7.768, 10.164, 18.812], [9.275, 9.536, 24.453], [7.523, 9.223, 22.636], [2.273, 1.48, 24.395], [5.909, 7.64, 20.644], [2.369, 2.624, 16.89], [4.026, 0.19, 24.02], [0.432, 9.104, 20.068], [7.962, 0.825, 17.165], [2.274, 6.73, 24.398], [0.524, 9.223, 22.632], [0.527, 6.702, 22.441], [2.361, 6.427, 18.573], [0.524, 3.973, 22.63], [5.774, 2.856, 22.923], [7.525, 0.189, 24.021], [2.272, 4.288, 24.449], [7.522, 6.703, 22.442], [2.074, 7.869, 20.772], [4.023, 1.452, 22.439], [7.524, 5.44, 24.021], [0.526, 1.451, 22.437], [9.274, 2.855, 22.922], [9.209, 2.682, 20.761], [5.775, 4.284, 24.452], [7.617, 7.497, 18.618], [4.024, 5.44, 24.024], [7.525, 1.451, 22.438], [3.273, 7.19, 16.905], [0.525, 5.439, 24.02], [9.274, 6.726, 24.396], [0.638, 1.611, 20.23], [4.024, 3.974, 22.635], [2.918, 5.543, 15.708], [9.274, 8.105, 22.927], [9.61, 0.17, 20.635], [4.027, 9.226, 22.631], [9.274, 1.475, 24.391], [2.072, 2.993, 20.821], [2.275, 8.106, 22.926], [6.116, 8.916, 18.95], [0.525, 0.19, 24.019], [7.034, 4.854, 19.545], [3.823, 7.186, 20.016], [3.992, 5.124, 20.088], [5.773, 9.534, 24.457], [8.689, 9.498, 16.104], [9.275, 4.286, 24.45], [5.988, 10.438, 20.489], [5.951, 4.742, 12.7], [0.392, 8.522, 13.059], [8.862, 3.885, 19.064], [5.775, 1.474, 24.39], [7.525, 3.974, 22.633], [5.771, 6.725, 24.398], [4.375, 1.212, 16.479], [4.693, 3.552, 17.455], [9.31, 3.23, 14.73], [9.188, 6.887, 17.129], [0.487, 9.794, 16.796], [0.234, 3.203, 16.441], [7.413, 7.376, 15.788], [3.78, 2.303, 17.351], [2.061, 0.137, 20.78], [1.367, 4.983, 20.087], [2.524, 9.039, 16.762], [3.661, 10.082, 15.248], [9.594, 5.514, 19.98], [0.762, 0.21, 18.723], [0.226, 7.34, 15.468], [7.297, 8.884, 15.725], [5.42, 7.956, 13.478], [9.682, 6.208, 13.276], [4.823, 7.332, 18.132], [9.811, 1.301, 16.77], [3.845, 1.824, 18.864], [6.345, 9.55, 16.779]]}, "run_times": ["melt and quench of 2 cells with the learned potential PET-MAD, 64 runs (166 atoms): 2,109 to 5,119 s each on 4 vCPUs (AMD EPYC, Intel Xeon).", "r²SCAN relaxation, 128 runs (166 atoms): 110 to 1,414 s each on 16 vCPUs (AMD EPYC, Intel Xeon).", "HSE06 single point, 4 runs (166 atoms): 738 to 1,141 s each on 16 vCPUs (Intel Xeon)."]}